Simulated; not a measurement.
{"formula": "Y3Co7B2", "space_group": "P6_3/mmc", "property": "magnetic ground state among collinear orders", "method": {"name": "r²SCAN", "program": "dft", "known_error": "On metals of V to Ni other than oxides and halides in our tests, it told rightly whether a magnet has a net moment or is an antiferromagnet in 82 of 96, made strong magnets' net moments 14% too large on average, and gave moments to 13 of 22 that have no magnetic order. Its competing phases and elements may have used any of our builds. Put on one zero, their energies agreed within 0.13 meV per atom in nine of ten, but about one magnetic run in fifty ended in another state."}, "notes": ["The moments are spins alone, and a site's is that within a sphere whose radius is about 0.4 of its atom's shortest bond.", "A label such as Y2 counts that element's sites, in the structure's order.", "r²SCAN puts the magnetic metals Cr, Fe and Co too low in energy beside many of their compounds, so one that has been made can seem unstable, most of all where that element is among its competing phases.", "Plain r²SCAN's moments in the antiferromagnetic metals that we tested were about right where the measured ones are large, but 1 to 2 μB too high where those are about 2 μB or less. Plain r²SCAN also gives moments, small or large, to many metals that have no magnetic order."], "caution": "Some of these results are doubtful; see the notes after them.", "values": {"magnetic_order": "antiferromagnetic", "kind_of_order_is_decided_in_this_method": false, "net_moment_μB_per_formula_unit": 0.0, "site_moments_μB": {"Y2": [0.23, -0.23], "Co1": [1.74, -1.74], "Co2": [1.21, -1.21]}, "list_of_orders": [{"order": "the ground state's order (spins opposed in none of the Co2–Co2 pairs at 2.52 Å, none at 2.55 Å and all at 2.89 Å)", "energy_meV_per_magnetic_atom": -7.1}, {"order": "parallel spins", "energy_meV_per_magnetic_atom": 0}, {"order": "spins opposed in none of the Co2–Co2 pairs at 2.52 Å, 2/3 at 2.55 Å and none at 2.89 Å", "energy_meV_per_magnetic_atom": 4.9}, {"order": "spins opposed in 1/6 of the Co2–Co2 pairs at 2.52 Å, 1/6 at 2.55 Å and 2/3 at 2.89 Å", "energy_meV_per_magnetic_atom": 7.1}]}, "structure": {"cell": {"a": 5.072, "c": 14.202}, "sites": [["Y", "2c", "1/3", "2/3", 0.25], ["Y", "4f", "1/3", "2/3", 0.0336], ["Co", "2a", 0, 0, 0], ["Co", "12k", 0.1661, 0.3322, 0.6469], ["B", "2b", 0, 0, 0.25], ["B", "2d", "1/3", "2/3", 0.75]], "relaxed_in": "r²SCAN", "starting_structure": "a guess, made by putting other elements into another crystal's structure, and relaxing or resizing it with learned potentials"}, "ground_state": {"method": "r²SCAN", "program": "dft", "energy_above_hull_meV_per_atom": 91}, "notes_on_the_results": {"notes": ["By their coarse meshes of k-points, the list's energies can be several meV off.", "The magnetic order is undecided, since the lowest states are too close to rank with confidence. One of them has a net moment of 5.5 μB per formula unit, and the values are for another. Spins are parallel out to 2.55 Å, and opposed in all of the Co2–Co2 pairs at 2.93 Å and in all at 3.87 Å. The spins form (001) layers 2.1 to 2.9 Å apart, three up and three down.", "This is the lowest state found from 57 collinear starts. The list's distances and energies, per Co, are from rougher runs with fewer k-points, on the structure to which parallel spins first relaxed. With the two compared states relaxed and with the full k-points, this state lies 2.3 meV per Co below parallel spins. The list leaves out further states, from +10.1 up.", "Parallel spins gain 8.2 meV per Co by a distortion that changes the crystal's symmetry, to which an opposed start led. No other order was obtained there."]}}